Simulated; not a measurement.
{"material": "amorphous Ge₂₄Sb₂₄Si₂₁Te₃₁", "family": "selector and phase-change alloys", "design": {"base": "Ge", "second": "Sb", "second_percent": 24, "third": "Te", "third_percent": 31, "fourth": "Si", "fourth_percent": 21}, "nominal_atomic_percent": {"Ge": 24.0, "Sb": 24.0, "Si": 21.0, "Te": 31.0}, "method": "One cell of this glass, which learned potentials quenched from the melt and DFT then relaxed. One cell's values scatter about the glass's. The melts were cooled under a load, which was chosen to bring six trial glasses near their measured densities. So fast a quench leaves more disorder than a real glass has, and the composition may really crystallise or unmix. VASP then calculated the cells in r²SCAN+rVV10 at one k-point, without spin. A cell counts as relaxed if no force is over 0.15 eV/Å. A learned potential proposes how the ions follow a strain or a field, and directions in which it slides are pinned. That can leave one cell's modulus a fifth too high. The moduli are Voigt's averages, an upper bound. Neighbours are counted within 0.4 Å of the sum of their covalent radii but not across four-membered rings, and their means are over the atoms. The mean bond length averages each kind of bond's median. The formation energy is from the elements' crystals and molecules, whose runs had their own cutoff and k-meshes, with no correction. The electrons' responses are plain r²SCAN's. The spectrum is of independent electrons on a finer mesh, with the empty bands raised by HSE06's shift. Tauc's line is fitted where α is 100,000 to 400,000 per cm. The index is at 1550 nm, from that spectrum alone. The index leaves out the defects' absorption, below the Tauc gap or under 0.25 eV in r²SCAN. A nearly gapless cell's index can be a fifth from the others'.", "check_against_measurements": {"summary": "Against measurements on chalcogenide films and glasses, this method's mean error, and its root-mean-square error in a change, were: density 3% low and 4% (32 cases, and 1 with no value); Young's modulus 14% low and 20% (32 cases); index 7% high and 11% (18 cases); dielectric constant κ 4% high and 24% (8 cases, and 2 with no value); Tauc gap 22% low and 29% (27 cases). Over amorphous materials of all sorts, they were 1% high and 2% for 50 bond lengths, and 1% high and 13% for 53 coordination numbers. Between like materials the Tauc gap did no better than predicting no change. There were too few cases to judge dielectric constant κ. No formation energy or thermal conductivity was compared.", "properties": {"density": {"bar": "met", "least_change_taken_as_resolved": "10%"}, "Young's modulus": {"bar": "missed, with an error in a change of 20%, against a bar of 13% and 44% for predicting no change", "least_change_taken_as_resolved": "22%"}, "refractive index": {"bar": "missed, with an error in a change of 11%, against a bar of 3.5% and 22% for predicting no change", "least_change_taken_as_resolved": "13%"}, "mean bond length": {"bar": "missed, with an error in a change of 2.7% among films, against a bar of 2% and 22% for predicting no change", "least_change_taken_as_resolved": "4%"}, "mean coordination number": {"bar": "missed, with an error in a change of 13% (15% among films), against a bar of 10% and 69% for predicting no change", "least_change_taken_as_resolved": "17%"}}, "failed": {"Tauc gap, between like materials": "an error in a change of 29%, against a bar of 9% and 24% for predicting no change"}}, "atoms_in_the_cell": {"Ge": 24, "Sb": 24, "Si": 21, "Te": 31}, "density_g_per_cm3": 5.163, "youngs_modulus_gpa": 37.644, "mean_coordination": 3.2, "mean_bond_length_angstrom": 2.621, "formation_energy_ev_per_atom": 0.089, "bulk_modulus_gpa": 26.487, "shear_modulus_gpa": 14.901, "failures": [], "structure_from_the_learned_potential": {"cubic_cell_side_angstrom": 14.329, "positions_angstrom": {"Ge": [[3.778, 13.902, 12.718], [8.469, 5.939, 11.632], [12.331, 0.741, 0.491], [1.297, 4.784, 3.534], [8.573, 9.894, 4.039], [10.173, 14.068, 11.206], [13.935, 5.946, 0.287], [0.349, 8.084, 8.269], [7.743, 12.134, 4.892], [14.128, 2.336, 1.004], [0.53, 7.111, 6.022], [3.063, 1.82, 5.354], [11.211, 3.64, 13.282], [8.148, 3.512, 3.63], [10.978, 6.781, 1.506], [14.306, 8.259, 0.885], [11.52, 5.782, 5.149], [2.836, 6.8, 3.195], [6.202, 2.097, 3.117], [12.802, 7.847, 4.892], [5.011, 5.965, 2.356], [13.286, 14.102, 7.239], [8.323, 1.066, 14.229], [1.726, 11.978, 9.633]], "Sb": [[3.907, 7.195, 7.428], [12.66, 3.742, 6.441], [4.226, 11.386, 6.791], [12.252, 8.952, 2.443], [13.179, 2.769, 11.564], [10.573, 7.587, 11.985], [2.424, 3.471, 7.375], [9.159, 6.141, 6.328], [7.472, 6.181, 9.099], [6.935, 9.247, 10.152], [12.5, 9.486, 8.758], [5.222, 13.226, 10.563], [0.023, 5.964, 9.852], [1.853, 10.372, 5.483], [7.356, 6.148, 3.865], [10.191, 12.18, 7.95], [2.469, 9.419, 9.222], [1.462, 7.787, 11.615], [6.475, 3.559, 7.993], [2.813, 14.0, 8.14], [5.605, 1.004, 5.497], [10.136, 12.143, 2.01], [11.549, 6.554, 9.498], [6.019, 9.134, 7.153]], "Si": [[6.147, 0.972, 0.972], [4.745, 2.644, 0.063], [7.724, 2.251, 12.169], [5.495, 7.142, 0.272], [11.712, 5.949, 13.693], [6.326, 5.882, 12.748], [2.63, 7.916, 5.301], [10.389, 2.124, 0.685], [2.653, 2.862, 3.229], [0.87, 2.814, 13.249], [3.022, 1.848, 12.986], [11.571, 4.972, 2.913], [4.583, 3.62, 2.174], [5.787, 3.592, 12.523], [10.409, 2.977, 2.896], [0.655, 4.726, 5.84], [8.63, 6.794, 1.664], [2.176, 8.631, 1.744], [11.89, 9.6, 6.237], [9.44, 3.772, 11.696], [13.725, 4.446, 2.133]], "Te": [[7.447, 0.692, 10.196], [1.897, 12.173, 12.292], [7.982, 4.59, 0.586], [7.471, 12.676, 7.45], [1.648, 13.941, 5.48], [10.492, 3.81, 9.414], [4.943, 4.86, 5.958], [2.183, 10.948, 2.744], [4.955, 13.094, 0.633], [6.027, 11.034, 12.075], [9.871, 11.466, 10.654], [13.827, 9.38, 12.889], [10.883, 0.55, 8.504], [1.821, 5.178, 13.479], [12.052, 1.749, 4.479], [12.918, 0.065, 12.348], [8.689, 3.087, 6.244], [3.929, 2.997, 10.859], [0.661, 1.474, 8.854], [5.116, 7.038, 10.709], [8.938, 14.089, 3.632], [1.663, 0.862, 2.034], [5.177, 12.666, 4.349], [6.042, 9.019, 4.161], [9.039, 12.936, 13.801], [3.7, 8.896, 14.056], [9.366, 9.127, 6.555], [13.473, 12.217, 9.292], [7.488, 8.722, 0.551], [12.808, 12.99, 1.9], [12.218, 11.765, 5.128]]}}, "structure_relaxed_by_dft": {"cubic_cell_side_angstrom": 14.362, "positions_angstrom": {"Ge": [[3.733, 13.886, 12.78], [8.485, 5.934, 11.587], [12.305, 0.769, 0.518], [1.278, 4.813, 3.508], [8.611, 9.886, 3.981], [10.182, 14.156, 11.34], [13.926, 5.99, 0.294], [0.357, 8.079, 8.275], [7.851, 12.18, 4.891], [14.136, 2.335, 1.041], [0.604, 7.148, 6.015], [3.066, 1.879, 5.378], [11.199, 3.639, 13.361], [8.12, 3.624, 3.716], [10.915, 6.76, 1.569], [14.289, 8.326, 0.823], [11.665, 5.797, 5.217], [2.81, 6.82, 3.095], [6.235, 2.115, 3.166], [12.94, 7.857, 4.831], [4.984, 5.986, 2.266], [13.311, 14.189, 7.332], [8.312, 1.081, 14.302], [1.83, 11.942, 9.721]], "Sb": [[3.986, 7.349, 7.396], [12.75, 3.693, 6.45], [4.208, 11.463, 6.812], [12.246, 8.952, 2.43], [13.224, 2.806, 11.632], [10.58, 7.555, 12.042], [2.51, 3.606, 7.39], [9.259, 6.154, 6.264], [7.722, 6.344, 8.943], [6.919, 9.189, 10.172], [12.536, 9.489, 8.733], [5.164, 13.222, 10.597], [0.124, 5.875, 9.803], [1.852, 10.37, 5.458], [7.171, 6.281, 3.915], [10.246, 12.162, 8.054], [2.479, 9.356, 9.293], [1.504, 7.695, 11.644], [6.596, 3.744, 8.095], [2.778, 14.111, 8.241], [5.595, 1.006, 5.547], [10.238, 12.125, 2.026], [11.653, 6.436, 9.597], [6.105, 9.301, 7.128]], "Si": [[6.152, 0.963, 1.022], [4.738, 2.6, 0.075], [7.702, 2.219, 12.208], [5.479, 7.137, 0.174], [11.675, 5.945, 13.776], [6.314, 5.888, 12.678], [2.696, 7.938, 5.219], [10.352, 2.151, 0.743], [2.651, 2.886, 3.222], [0.87, 2.798, 13.338], [3.003, 1.823, 13.038], [11.592, 4.97, 2.973], [4.596, 3.62, 2.161], [5.791, 3.594, 12.601], [10.376, 3.015, 2.967], [0.697, 4.753, 5.836], [8.551, 6.776, 1.697], [2.144, 8.691, 1.674], [11.991, 9.626, 6.159], [9.434, 3.743, 11.748], [13.724, 4.468, 2.13]], "Te": [[7.332, 0.706, 10.207], [1.857, 12.111, 12.389], [7.982, 4.603, 0.511], [7.557, 12.687, 7.457], [1.596, 14.056, 5.554], [10.585, 3.701, 9.499], [4.902, 4.873, 6.054], [2.101, 11.006, 2.722], [5.019, 13.09, 0.599], [6.037, 11.045, 12.097], [9.952, 11.539, 10.79], [13.787, 9.329, 12.781], [10.906, 0.512, 8.535], [1.804, 5.164, 13.584], [12.085, 1.728, 4.457], [12.907, 0.103, 12.404], [8.692, 3.037, 6.302], [3.89, 3.042, 10.956], [0.575, 1.425, 9.019], [5.088, 6.964, 10.639], [9.006, 14.138, 3.555], [1.612, 0.846, 2.146], [5.211, 12.683, 4.394], [5.987, 9.291, 3.978], [9.045, 12.958, 13.868], [3.707, 8.945, 14.019], [9.479, 9.112, 6.519], [13.615, 12.11, 9.268], [7.525, 8.692, 0.431], [12.892, 13.032, 1.86], [12.29, 11.839, 5.125]]}}, "run_times": ["melt and quench on a learned NEP in LAMMPS, and an anneal on PET-MAD-S 1.6, 6 runs (100 atoms): 1,052 to 1,290 s each on 4 vCPUs (AMD EPYC).", "r²SCAN+rVV10 relaxation in VASP, 6 runs (100 atoms): 471 to 978 s each on 16 vCPUs (AMD EPYC, Intel Xeon).", "r²SCAN response to a field in VASP, with no result, 3 runs: 76 to 8,834 s each on 16 vCPUs (AMD EPYC, Intel Xeon).", "r²SCAN+rVV10 elastic constants in VASP, 6 runs (100 atoms): 740 to 1,308 s each on 16 vCPUs (AMD EPYC, Intel Xeon).", "HSE06 levels in VASP, 4 runs (100 atoms): 150 to 231 s each on 16 vCPUs (Intel Xeon).", "r²SCAN optical spectrum in VASP, 4 runs (100 atoms): 535 to 724 s each on 16 vCPUs (AMD EPYC, Intel Xeon).", "r²SCAN response to a field in VASP (100 atoms): 1,565 s on 16 vCPUs (Intel Xeon).", "r²SCAN+rVV10 force constants in VASP (100 atoms): 1,070 s on 16 vCPUs (AMD EPYC)."]}